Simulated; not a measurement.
{"formula": "La2YAl2", "space_group": "Immm", "property": "orbital make-up of the electronic states", "method": {"name": "r²SCAN, with Löwdin's projections of the states", "program": "our DFT code", "known_error": "In our tests on 61 crystals, our DFT code and VASP agreed within 0.05 eV on a centre and 1 point on a share nine times in ten, but another choice of orbitals often changes a share by 10 to 60% of itself, and typically moves a centre by 0.1 eV, or by 0.3 for an early metal's d and 0.7 for a metal's p."}, "notes": ["Our DFT code projects the states on free atoms' orbitals, made orthogonal by Löwdin's method, and our own script averages over energy, so counts and shares are approximate.", "A shell's centre is the mean energy of the middle 80% of its filled states, over all its element's atoms, and its marks are the means around their 10% and 90% points. Its count includes its share of the bonds, so a formally empty shell has one too.", "Energies are from the Fermi level, and states are counted down to −12 eV, or −17 for La 5d, Y 4d and Al 3p. A shell may have gaps between its marks, so its centre is a mean and needn't be a level. Weight in a distant band can pull a mark far out, and the centre too.", "Densities of states are of both spins, and are converged to about 5%, except beside narrow peaks and in dips. Those at the Fermi level are averaged over about 0.1 eV, so beside a steep edge they take in its tail.", "The rest of the states lies in shells that aren't named, such as most elements' outer s, or in no orbital, as between the atoms. Most metals' empty p shells aren't projected on, so their neighbours' counts and shares take in part of that weight.", "The d shells of La and Y are wide enough to take in part of the neighbours' states, so their weight in the filled states and at the Fermi level can be too high.", "The f shell of La is empty in the free atom, so its count is mixed in from other states, and its weight in the filled states and at the Fermi level depends much on the projection."], "values": {"filled_shells": {"La 5d": {"electrons_per_atom": 2.5, "centre_eV": -1.46, "lower_mark_eV": -4.4, "upper_mark_eV": -0.3}, "La 4f": {"electrons_per_atom": 0.1, "centre_eV": -0.96, "lower_mark_eV": -3.1, "upper_mark_eV": -0.2}, "Y 4d": {"electrons_per_atom": 1.8, "centre_eV": -1.3, "lower_mark_eV": -4.2, "upper_mark_eV": -0.3}, "Al 3p": {"electrons_per_atom": 2.2, "centre_eV": -1.55, "lower_mark_eV": -4.5, "upper_mark_eV": -0.4}}, "states_at_the_fermi_level_per_eV_per_atom": 0.58, "mean_states_per_eV_per_atom_in_ranges_from_the_fermi_level": {"−1.5 to 0 eV": 0.96, "−0.3 to 0 eV": 0.73, "0 to 0.3 eV": 0.58, "0 to 1.5 eV": 0.94}, "shares_at_the_fermi_level_percent": {"La 5d": 48, "Y 4d": 20, "Al 3p": 18, "La 4f": 4, "the rest": 8}, "states_at_the_fermi_level_per_eV_per_atom_of_its_element": {"La 5d": 0.71, "La 4f": 0.065, "Y 4d": 0.59, "Al 3p": 0.27}}, "structure": {"cell": {"a": 5.085, "b": 6.973, "c": 8.03}, "sites": [["La", "4i", 0, 0, 0.3057], ["Y", "2b", 0, 0.5, 0.5], ["Al", "4g", 0, 0.3039, 0]], "relaxed_in": "r²SCAN", "starting_structure": "a calculated one from the Alexandria database"}, "ground_state": {"method": "r²SCAN", "program": "our DFT code", "energy_above_hull_meV_per_atom": 42, "magnetic_order": "none"}, "notes_on_the_results": {"notes": ["Within 1.5 eV of the Fermi level the density of states, per eV and atom and averaged over about 0.1 eV, is highest (1.41) at +0.70 eV. It stays above half of that from +0.43 to +1.33 eV. Within 1.5 eV of the Fermi level it is lowest (0.56) at +0.10 eV."]}, "run_times": {"this_property": ["Our DFT code, r²SCAN single point with density of states (5 atoms, 8×8×8 k-mesh, 15×15×15 k-mesh for the density of states): 17 s on 16 vCPUs (AMD EPYC)."]}}